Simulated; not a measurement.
{"formula": "Y2MgCBi", "space_group": "P4/mmm", "property": "optical response and colour of a metal", "method": {"name": "r²SCAN", "program": "dft", "known_error": "In our tests on 21 metals, its reflectance near 633 nm missed the measured one by 4 percentage points in the median, but by 19 to 28 in copper, TiN and AuAl₂, and in an earlier test by 38 in VN."}, "notes": ["The spectrum is that of independent particles, without local fields or spin–orbit coupling. The free electrons' damping isn't calculated, but taken as 0.1 eV. The transitions between bands are smeared by 0.1 eV, and their lifetimes, which would smooth peaks and dips, are left out.", "A reflectance is a flat surface's at normal incidence, and the colour is that of its mirror reflection in daylight. They and ε are means over polarisations. The film is free-standing and has that mean ε, and the sunlight is AM1.5G. The sphere is far smaller than the wavelength, and a value for a range is a mean over photon energy. The dip is the lowest clear local minimum from 390 to 750 nm, and its place is only rough.", "The lowest plasmon is taken as the first energy at which ε₁ rises through zero with an ε₂ under 2, or under 5 if that zero is sharp. The strongest peak of energy loss can lie far higher. Over 8 eV ε₁ often grazes zero, so the plasmon can be many eV wide, and another zero could have counted. Its energy hasn't been tested against measurement."], "structure": {"cell": {"a": 4.988, "c": 4.401}, "sites": [["Y", "2e", 0, 0.5, 0.5], ["Mg", "1a", 0, 0, 0], ["C", "1b", 0, 0, 0.5], ["Bi", "1c", 0.5, 0.5, 0]], "relaxed_in": "r²SCAN", "starting_structure": "a calculated one from the Alexandria database"}, "values": {"unscreened_plasma_energy_of_free_electrons_eV": 3.56, "least_unscreened_plasma_energy_over_polarisations_eV": 3.39, "polarisation_of_plasmon_and_onset": "along c", "lowest_plasmon_eV": 11.95, "interband_onset_eV": null, "reflectance_percent": {"450 nm": 40, "550 nm": 40, "633 nm": 38, "650 nm": 38}, "permittivity_at_633_nm": {"ε1": 7.6, "ε2": 11}, "dip_in_reflectance": {"wavelength_nm": 650, "reflectance_percent": 38}, "interband_ε2": {"0.5 eV": 2.5, "0.75 eV": 10, "1 eV": 13, "1.25 eV": 12, "1.5 eV": 14, "2 eV": 11, "3 eV": 13, "5 eV": 7.1}, "colour_CIELAB": {"L*": 69, "a*": -2, "b*": -1, "C*": 2}, "sunlight_absorbed_by_an_opaque_piece_percent": 57, "daylight_through_a_10_nm_film_percent": 34, "width_of_hyperbolic_range_eV": 0.0, "absorption_of_a_small_sphere_in_water_um2_per_um3": {"400 to 700 nm": 13, "700 to 1350 nm": 7.0}, "mean_interband_ε2_from_800_to_2500_nm": 11}, "ground_state": {"method": "r²SCAN", "program": "dft", "energy_above_hull_meV_per_atom": 42, "magnetic_order": "none"}, "notes_on_the_results": {"notes": ["The free electrons' plasma energy is 3.56 eV (3.4 across c and 3.9 along c). The plasmon is given for light polarised along c, where the crystal conducts best. That polarisation's ε₁ first rises through zero at 1.05 eV, but with an ε₂ of 6.9 that is too damped to count as a plasmon. The lowest zero that is sharp, or has little loss, is the plasmon at 11.95 eV.", "Up to 8 eV, the mean ε₂ of the transitions between bands has local peaks of 15 at 1.6 eV and 15 at 3.9 eV. For light polarised along c, the ε₂ of the transitions between bands is already over 1 at 0.3 eV, the lowest energy that is looked at, so no onset is given. A clear window, in which it stays under 1 just above the plasmon, is looked for only where the plasmon lies under 5 eV.", "At 633 nm, depending on the polarisation, it reflects 39% across c and 36% along c, a contrast of 4 points by the unrounded values.", "Between 0.5 and 5 eV, a small sphere of it in water absorbs with its most prominent peak at 1.04 eV, where its cross-section for each volume is 7.5 μm² per μm³ and ε is −0.27 + 7.0i for the polarisation that absorbs most. By 5 eV that cross-section has risen further, to 75. The sphere's plasmon needs ε₁ near −3.5 and a small ε₂.", "From 0.64 eV to 1.04 eV, ε₁ is negative for one polarisation and positive for another, and that is the widest of several such stretches. But to count as hyperbolic it has to be larger in size than ε₂ in both, and no such range is 0.05 eV wide. Within that stretch it comes nearest at 0.76 eV, where ε is 8.7 + 15i across c and −7.3 + 11i along c."]}, "run_times": {"this_property": ["r²SCAN single point with independent-particle optics (5 atoms, 504 k-points, 252-point k-mesh for the optics, 70 bands, k·p interpolation between the k-points): 30 s on 4 vCPUs (AMD EPYC)."]}}